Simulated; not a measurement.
{"formula": "Ag2BeSnTe4", "space_group": "I-42m", "property": "surface energy and work function", "of": {"face": "(1 1 0)", "termination": "half a plane of Ag, with Te at 0.21 Å beneath it as cut"}, "method": {"name": "r²SCAN+rVV10 on a slab", "program": "dft", "known_error": "In our r²SCAN tests, work functions were 0.2 eV too low on average and up to 0.7 (37 faces of 16 crystals), and five elements' mean surface energies within 21% of measurement; compounds' are untested."}, "notes": ["The surface stress is rough: in our test on one face of a metal, it went from 0.8 to 1.9 N/m with the mesh and the thickness.", "The cut leaves half of one plane on each side, and a face that ends in a whole plane can have very different values.", "The cut breaks 7.2 Ag–Te (2.75 Å) and 3.6 Sn–Te (2.81 Å) bonds per nm², for the two new faces together.", "The slab is bare and stoichiometric. A learned potential (PET-OMat) chose its cut and starting positions, from which r²SCAN+rVV10 relaxed it, with its middle held. A reconstruction may have been missed, and no other thickness was tried.", "The values leave out spin–orbit coupling.", "The remaining notes are on the crystal's structure and ground state.", "r²SCAN+rVV10 puts Cu's and Ag's filled d levels too high, so such a compound's gap is typically 0.6 to 1.1 eV too narrow, and can close."], "caution": "Some of these results are doubtful; see the notes after them.", "structure": {"cell": {"a": 6.051, "c": 13.025}, "sites": [["Ag", "4d", 0, 0.5, 0.25], ["Be", "2a", 0, 0, 0], ["Sn", "2b", 0, 0, 0.5], ["Te", "8i", 0.226, 0.226, 0.1182]], "relaxed_in": "r²SCAN+rVV10", "starting_structure": "a calculated one, made by putting other elements into a structure from the Materials Project or the Crystallography Open Database and relaxing it with the learned potential PET-OMat", "slab": {"atoms": 24, "thickness_A": 12.8, "surface_cell": {"a": 7.79, "b": 7.79, "gamma": 113.4}}}, "values": {"surface_energy_J_per_m2": 0.54, "work_function_eV": null, "tensile_surface_stress_averaged_over_directions_N_per_m": 0.2, "outer_atoms_move_out_from_slab_middle_A": {"Ag": -1.35}}, "ground_state": {"method": "r²SCAN+rVV10", "program": "dft", "energy_above_hull_meV_per_atom": 59, "magnetic_order": "none"}, "notes_on_the_results": {"notes": ["The crystal has next to no gap, but the slab has one of 0.21 eV, and its Fermi level is taken at the middle of that. So its levels are unreliable, and aren't given as values.", "Relaxing forms new Ag–Sn bonds of 3.00 Å.", "It moves Ag atoms by up to 1.6 Å, so the values are of a face that has rearranged, and may no longer end as it was cut.", "Another cut of this face gives 0.43 J/m², as the mean of its two sides."]}, "run_times": {"this_property": ["The learned potential PET-OMat, first guess at the structure, which DFT may not use (8 atoms): 12 s on 4 vCPUs (AMD EPYC).", "The learned potential PET-OMat, screening and relaxations of candidate slabs, 3 runs (at most 112 atoms): from 66 s (1 face) to 6.0 min (13 faces) on 16 vCPUs (AMD EPYC), summing to 8.8 min.", "r²SCAN+rVV10 relaxation in a fixed cell (16 atoms, 36 k-points, cell with vacuum, 6 steps): 24 s on 16 vCPUs (AMD EPYC).", "r²SCAN+rVV10 relaxation in a fixed cell (48 atoms, 18 k-points, cell with vacuum, 7 steps): 8 s on one H100 GPU.", "r²SCAN+rVV10 single point, 2 runs (cell with vacuum): 19 s (16 atoms, 81 k-points) and 2.1 min (48 atoms, 36 k-points) on 16 vCPUs (AMD EPYC).", "r²SCAN+rVV10 single point, 2 runs: 2.5 min (8 atoms, 810 k-points) and 4.9 min (16 atoms, 432 k-points) on 4 vCPUs (Intel Xeon).", "r²SCAN+rVV10 single point with band energies, 2 runs (cell with vacuum): 61 s (16 atoms, 81 k-points, bands at 16 k-points) and 2.5 min (24 atoms, 49 k-points, bands at 20 k-points) on 16 vCPUs (Intel Xeon).", "r²SCAN+rVV10 relaxation in a fixed cell, 2 runs (24 atoms, 25 k-points, cell with vacuum): 62 s (7 steps) and 1.9 min (6 steps) on 16 vCPUs.", "r²SCAN+rVV10 single point, 2 runs: 1.8 min (8 atoms, 784 k-points) and 4.6 min (24 atoms, 49 k-points, cell with vacuum) on 4 vCPUs (Intel Xeon 6975P-C).", "r²SCAN+rVV10 single point (24 atoms, 49 k-points, cell with vacuum): 1.8 min on 16 vCPUs (Intel Xeon).", "Together these used 6.2 vCPU-hours and 8 s of an H100.", "These runs were for 4 cuts of its faces together."]}}